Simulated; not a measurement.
{"film": "amorphous In₂O₃", "defect": "one added H", "method": "Plane-wave PAW DFT in VASP 6.6.1, with the potentials In_d, Ga_d_GW, Zn, O and H, at 450 eV, in a periodic amorphous cell of about 72 metal atoms, made self-consistent at the one k-point (¼, ¼, ¼). Each run begins with a rough one in PBEsol, which in a charged cell gives a BRMIX warning, as it starts from neutral atoms. Every run is a single point at a structure that r²SCAN relaxed in our DFT code, in a cell that a learned potential had quenched. A defect's structure is a minimum from a search about one site. It needn't be the lowest there, nor its charge the stable one. The cell has one defect for about 100 O, and a uniform background cancels any charge. Its O are matched to the perfect film's by the least movement, which also names any vacant site, and a distance from the defect is from the nearest of that site and its H. r²SCAN and LAK are meta-GGAs, and HSE06 is a screened hybrid. A quadrupole coupling, as NMR sees it, is C_Q = eQV_zz/h, where V_zz is the largest principal value in size of the electric field gradient at the nucleus, with the atoms at rest and no spin. η is that tensor's asymmetry, from 0 to 1, and near 1 the sign of C_Q means little. Q is 2.85783 for ²H, −25.58 for ¹⁷O, 772 for ¹¹⁵In, 107 for ⁷¹Ga and 122 for ⁶⁷Zn, in mb (Pyykkö, Mol. Phys. 116, 1328, 2018), the last good to 8%. The cores are frozen, so their polarisation is left out. The atoms described are any H, any hydroxyl's O, the nearest metal to any H on metal and, where electrons are trapped, the nearby metal or pair of metals whose spheres gain most s electrons in r²SCAN. Beside an H, those must also match the metals that hold the electrons in our DFT code. If that leaves no O or no metal, the most changed one is added, which is that within 4 Å whose 1s level the defect moves most, up or down. In, Ga and Zn count as bonded to O within 2.65, 2.35 and 2.5 Å, and to H within 2.45, 2.2 and 2.25, and H to O within 1.3.", "film's_making": "The film is modelled by 7 cubic, periodic and stoichiometric cells of 180 atoms, with no surface and no hydrogen of their own. A learned potential cooled each from a melt, at 30 K/ps from 1,900 to 700 K, at no pressure. Most compositions were cooled more slowly, but those like this one then tend to crystallise. 5 more of this film's cells were dropped for beginning to crystallise. r²SCAN relaxed the cells to zero pressure, though a cube keeps a shear stress of about 1 GPa, and aged them: it put a vacancy (neutral, and +2) or a proton at each O, or a hydride beside each metal atom, relaxed, undid that and relaxed again, and kept any form that was over 0.04 eV lower with no O–O or metal–metal bond. A wider search can still find lower ones. A sputtered or ALD film isn't made so, and its structure may differ.", "known_errors": "Against PySCF's r²SCAN with all electrons in 11 small molecules, the gradients at In, Ga and Zn were on average 10 to 12% too small with the usual potentials, and 2 to 4% with semicore ones, which free the next s and p shells. With either they were about 4% too small at O, and 3% too large at H. In four cells of amorphous InGaZnO₄, semicore potentials raised In's by 10%, Ga's by 9% and Zn's by 4%. No value here is corrected for that. In five defects' cells with the usual potentials, a cutoff of 600 eV or four k-points moved an element's in r²SCAN by under 1% on average. No larger cell was tried, and no second code has repeated a film.", "lab_check": "Against seven measured couplings of Zn, Ga and O in crystalline oxides and hydroxides, r²SCAN's median miss was 20%, which misses our bar of 15%, LAK's 20% and HSE06's 18%. r²SCAN's were 20 to 26% too small at three Ga, 43% at the one Zn, and up to 17% too large at three O. With semicore potentials, which we tried afterwards, its median miss was 18%. We found none at In or H, or in a film.", "series": "Quadrupole couplings: added H atoms in amorphous In₂O₃", "cell": {"name": "cell 2, site 110", "atoms_with_no_defect": "In72 O108", "side_Å": 13.55, "film's_density_g/cm³": 6.77}, "charge": "−1", "hydrogen_is": "H on metal", "atoms_within_4_Å_of_the_defect_or_described_below,_by_their_numbers_in_this_cell,_xyz_in_Å": "H 180: 0.00 0.00 0.00; In 19: -1.02 1.22 -0.82; In 59: 0.78 -0.45 1.63; O 87: 0.17 -2.20 0.70; O 169: 0.94 1.61 -1.79; O 96: -2.18 -0.97 -1.20; O 127: 2.66 0.16 0.70; In 52: 2.32 0.09 -1.50; In 66: -0.67 -2.55 -1.18; O 159: -0.41 2.83 0.43; O 164: -0.41 0.81 2.80; O 102: 0.99 -1.53 -2.32; O 157: -2.63 1.31 0.57; In 15: -3.34 -0.69 0.53; O 72: -1.77 2.21 -2.46; In 53: -1.26 2.68 2.31; In 38: 1.10 3.56 -0.72; O 132: 1.23 -1.07 3.59", "about_this_form": ["This form came from a search for H on metal, which usually isn't the lowest at this charge: in r²SCAN a hydroxyl beside a metal–metal bond is often lower."], "nuclei": [{"nucleus": "²H of atom 180", "is": "an H on metal", "neighbours_(and_how_many_O_each_metal_has)": "In at 1.79 Å (5 O), In at 1.86 Å (4 O); nearest O at 2.31 and 2.59 Å", "C_Q_MHz": {"r²SCAN": 0.078, "LAK": 0.081, "HSE06": 0.081}, "η": {"r²SCAN": 0.14, "LAK": 0.13, "HSE06": 0.14}}, {"nucleus": "¹⁷O of atom 169", "is": "the most changed O within 4 Å", "neighbours_(and_how_many_O_each_metal_has)": "In at 2.07 Å (5 O), In at 2.23 Å (5 O), In at 2.23 Å (5 O), In at 2.45 Å (6 O)", "from_the_defect_Å": 2.59, "in_the_perfect_film": "In at 2.06 Å (5 O), In at 2.13 Å (5 O), In at 2.27 Å (5 O), In at 2.40 Å (5 O)", "moved_from_there_Å": 1.48, "in_the_perfect_film_in_r²SCAN": {"C_Q_MHz": -2.25, "η": 0.52}, "C_Q_MHz": {"r²SCAN": 1.98, "LAK": 1.79, "HSE06": 2.09}, "η": {"r²SCAN": 0.81, "LAK": 0.81, "HSE06": 0.85}}, {"nucleus": "¹¹⁵In of atom 19", "is": "the nearest metal to an H on metal", "neighbours": "O at 2.06, 2.13, 2.13, 2.23 and 2.51 Å; H at 1.79 Å; nearest metal In at 3.16 Å", "from_the_defect_Å": 1.79, "in_the_perfect_film": "O at 2.02, 2.06, 2.08, 2.19 and 2.27 Å; nearest metal In at 3.16 Å", "moved_from_there_Å": 0.31, "in_the_perfect_film_in_r²SCAN": {"C_Q_MHz": 160, "η": 0.19}, "C_Q_MHz": {"r²SCAN": -188, "LAK": -192, "HSE06": -194}, "η": {"r²SCAN": 0.83, "LAK": 0.82, "HSE06": 0.85}}], "other_atoms_within_4_Å": {"columns": "the atom (and its neighbours), its distance from the defect in Å, C_Q in MHz in the perfect film in r²SCAN, the same here in r²SCAN, LAK and HSE06, and η here in r²SCAN", "rows": ["In 59 (4 O and 1 H, was 5 O) 1.86 -169 -202 -200 -213 0.71", "O 87 (In3) 2.31 5.04 4.70 4.22 5.02 0.66", "O 96 (In4) 2.67 1.56 2.45 2.30 2.61 0.89", "O 127 (In4) 2.75 -1.50 -1.33 -1.32 -1.33 0.20", "In 52 (5 O) 2.76 170 -282 -279 -298 0.52", "In 66 (6 O) 2.89 -271 174 173 183 0.62", "O 159 (In3) 2.89 3.05 4.09 -3.70 4.43 0.98", "O 164 (In4) 2.95 2.50 -1.96 -1.77 -2.08 0.83", "O 102 (In4) 2.95 -2.16 -1.71 -1.62 -1.82 0.70", "O 157 (In4) 3.00 -2.62 -2.72 -2.56 -2.88 0.63", "In 15 (5 O) 3.45 -119 -134 -132 -143 0.23", "O 72 (In3) 3.75 5.52 4.45 4.17 4.69 0.32", "In 53 (6 O) 3.76 188 198 196 206 0.36", "In 38 (5 O) 3.79 -220 92 92 98 0.21", "O 132 (In3) 3.94 4.63 4.44 4.10 4.71 0.28"]}, "run_times": ["r²SCAN ground state, with core levels and field gradients, in VASP, 2 runs (180 to 181 atoms): 587 to 874 s each on 16 vCPUs (AMD EPYC).", "LAK ground state, with core levels and field gradients, in VASP (181 atoms): 878 s on 16 vCPUs (AMD EPYC).", "HSE06 ground state, with core levels and field gradients, in VASP (181 atoms): 2,195 s on 16 vCPUs (AMD EPYC)."]}